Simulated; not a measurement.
{"formula": "MgAg6Ga2", "space_group": "C2/m", "property": "orbital make-up of the electronic states", "method": {"name": "r²SCAN, with Löwdin's projections of the states", "program": "our DFT code", "known_error": "In our tests on 61 crystals, our DFT code and VASP agreed within 0.05 eV on a centre and 1 point on a share nine times in ten, but another choice of orbitals often changes a share by 10 to 60% of itself, and typically moves a centre by 0.1 eV, or by 0.3 for an early metal's d and 0.7 for a metal's p."}, "notes": ["Our DFT code projects the states on free atoms' orbitals, made orthogonal by Löwdin's method, and our own script averages over energy, so counts and shares are approximate.", "A shell's centre is the mean energy of the middle 80% of its filled states, over all its element's atoms, and its marks are the means around their 10% and 90% points. Its count includes its share of the bonds, so a formally empty shell has one too.", "Energies are from the Fermi level, and states are counted down to −12 eV, or −17 for Ga 4s and Ga 4p. A shell may have gaps between its marks, so its centre is a mean and needn't be a level. Weight in a distant band can pull a mark far out, and the centre too.", "Densities of states are of both spins, and are converged to about 5%, except beside narrow peaks and in dips. Those at the Fermi level are averaged over about 0.1 eV, so beside a steep edge they take in its tail.", "The rest of the states lies in shells that aren't named, such as most elements' outer s, or in no orbital, as between the atoms. Most metals' empty p shells aren't projected on, so their neighbours' counts and shares take in part of that weight."], "values": {"filled_shells": {"Ag 4d": {"electrons_per_atom": 9.8, "centre_eV": -5.2, "lower_mark_eV": -6.4, "upper_mark_eV": -3.9}, "Ga 4s": {"electrons_per_atom": 1.5, "centre_eV": -6.46, "lower_mark_eV": -8.7, "upper_mark_eV": -1.4}, "Ga 4p": {"electrons_per_atom": 2.9, "centre_eV": -3.18, "lower_mark_eV": -6.5, "upper_mark_eV": -0.5}}, "states_at_the_fermi_level_per_eV_per_atom": 0.27, "mean_states_per_eV_per_atom_in_ranges_from_the_fermi_level": {"−1.5 to 0 eV": 0.29, "−0.3 to 0 eV": 0.28, "0 to 0.3 eV": 0.26, "0 to 1.5 eV": 0.26}, "shares_at_the_fermi_level_percent": {"Ga 4p": 46, "Ag 4d": 12, "Ga 4s": 8, "the rest": 34}, "states_at_the_fermi_level_per_eV_per_atom_of_its_element": {"Ag 4d": 0.049, "Ga 4s": 0.093, "Ga 4p": 0.55}}, "structure": {"cell": {"a": 8.891, "b": 4.171, "c": 8.6, "beta": 105.53}, "sites": [["Mg", "2a", 0, 0, 0], ["Ag", "4i", 0.0016, 0, 0.6708], ["Ag", "4i", 0.3316, 0, 0.4441], ["Ag", "4i", 0.3347, 0, 0.1077], ["Ga", "4i", 0.3282, 0, 0.7688]], "relaxed_in": "r²SCAN", "starting_structure": "a calculated one from the Alexandria database"}, "ground_state": {"method": "r²SCAN", "program": "our DFT code", "energy_above_hull_meV_per_atom": 23, "magnetic_order": "none"}, "notes_on_the_results": {"notes": ["Within 1.5 eV of the Fermi level the density of states, per eV and atom and averaged over about 0.1 eV, is highest (0.31) at −0.70 eV. Within 1.5 eV of the Fermi level it is lowest (0.25) at +0.60 eV."]}, "run_times": {"this_property": ["Our DFT code, r²SCAN single point with density of states (9 atoms, 500 k-points, 2,592-point k-mesh for the density of states): 27 s on 16 vCPUs (AMD EPYC)."]}}